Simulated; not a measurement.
{"formula": "Fe4Co8GaSi3", "space_group": "R-3m", "property": "magnetic moments under pressure", "method": {"name": "r²SCAN, from cells of slightly less and more volume with the shape and atoms relaxed, at 0 K", "program": "dft", "known_error": "In our tests of r²SCAN on three strongly magnetic metals, the net moment's fall with pressure was within 12% of the measured one in two of them, but three times too small in YFe₂, and in 29 crystals whose d ln m/d ln V was 1 or more, another meta-GGA found no magnetic order in half, and typically differed by a factor of two in the rest."}, "notes": ["The remaining notes are on the crystal's structure and ground state.", "r²SCAN can give a metal moments that are too large, or that the real one lacks, and can choose the wrong order."], "structure": {"cell": {"a": 3.971, "c": 38.906}, "sites": [["Fe", "6c", 0, 0, 0.1253], ["Fe", "6c", 0, 0, 0.3751], ["Co", "6c", 0, 0, 0.0643], ["Co", "6c", 0, 0, 0.1875], ["Co", "6c", 0, 0, 0.311], ["Co", "6c", 0, 0, 0.4381], ["Ga", "3a", 0, 0, 0], ["Si", "3b", 0, 0, 0.5], ["Si", "6c", 0, 0, 0.2498]], "relaxed_in": "r²SCAN", "starting_structure": "a calculated one from the Materials Project"}, "values": {"log_moment_slope_with_log_volume": 0.27, "hydrostatic_bulk_modulus_GPa": 227}, "ground_state": {"method": "r²SCAN", "program": "dft", "energy_above_hull_meV_per_atom": 0, "magnetic_order": "ferromagnetic"}, "notes_on_the_results": {"notes": ["With 2% less and more volume (steps of 0.02 in ln V), and the shape and atoms relaxed, in the same magnetic order, the pressure changes by +4.75 and −4.33 GPa, which is a bulk modulus of 227 GPa. Each 1% of volume changes a by 0.33% and c by 0.34%.", "The integral of the spin density's size, which is 1.60 μB per atom, changes by −0.54% when squeezed and by +0.55% when stretched, so d ln m/d ln V is 0.27. The net moment changes by −0.001 and 0.000 μB per formula unit."]}, "run_times": {"this_property": ["r²SCAN relaxation in a fixed cell, 5 runs (16 atoms, 675 k-points, spin-polarised): from 18 s (1 step) to 82 s (3 steps) on 16 vCPUs, summing to 3.6 min."]}}